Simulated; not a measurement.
{"material": "amorphous As₃₃Se₄₃S₂₄", "nominal_atomic_percent": {"As": 33.0, "S": 24.0, "Se": 43.0}, "how_its_cells_were_made": "A learned potential (a NEP) cooled 6 melts of about 100 atoms (starting temperature 1200 K) at 0.7 K/ps, under 0.3 GPa, and another, PET-MAD, annealed them. VASP, in r²SCAN+rVV10 without spin, then relaxed each glass's atoms and volume at 0 K. The melts were cooled under a load, which was chosen to bring six trial glasses near their measured densities. So fast a quench leaves more disorder than a real glass has, and the composition may really crystallise or unmix.", "cell": "Number 1 of 6. One cell's values scatter about the glass's.", "atoms_in_the_cell": {"As": 32, "S": 23, "Se": 42}, "structure": {"method": "A learned potential's quench, last relaxed in r²SCAN+rVV10 by our DFT code.", "cubic_cell_side_angstrom": 13.988, "positions_angstrom": {"As": [[8.17, 7.48, 8.79], [4.49, 10.4, 0.96], [1.78, 5.47, 2.17], [0.89, 13.27, 7.74], [7.44, 5.22, 11.75], [5.08, 6.05, 3.83], [3.1, 1.51, 6.45], [12.97, 12.65, 2.8], [11.26, 3.4, 9.28], [6.1, 0.98, 9.09], [7.63, 12.31, 10.03], [13.91, 5.18, 13.63], [0.99, 9.1, 4.57], [6.86, 9.75, 3.28], [1.53, 6.42, 7.02], [9.72, 7.8, 12.0], [8.44, 7.8, 5.44], [4.13, 4.53, 12.46], [10.51, 10.93, 6.52], [4.13, 8.73, 5.51], [8.84, 10.14, 0.09], [13.97, 9.8, 9.19], [4.05, 0.16, 3.11], [9.12, 0.82, 6.4], [2.64, 3.36, 9.99], [2.29, 11.05, 12.01], [12.55, 6.68, 8.84], [10.87, 3.35, 12.76], [10.22, 2.25, 3.71], [10.72, 10.81, 10.25], [11.95, 11.58, 13.87], [8.26, 3.29, 0.98]], "S": [[6.17, 6.52, 8.44], [5.92, 8.71, 1.53], [2.13, 1.75, 11.6], [6.82, 13.06, 8.05], [12.66, 11.17, 5.8], [2.73, 8.03, 3.66], [10.77, 9.54, 8.33], [9.77, 12.13, 13.41], [2.28, 9.81, 6.32], [8.85, 6.08, 13.27], [9.95, 1.93, 0.26], [4.42, 4.85, 5.7], [8.0, 9.3, 12.13], [7.02, 0.27, 11.05], [0.2, 5.13, 8.32], [4.85, 3.59, 10.47], [11.37, 5.42, 10.31], [9.86, 12.76, 9.58], [9.27, 6.47, 7.1], [1.16, 6.9, 0.45], [11.89, 10.8, 2.02], [12.59, 6.09, 3.0], [1.15, 3.7, 0.83]], "Se": [[7.19, 4.87, 4.15], [3.12, 13.1, 6.73], [2.14, 5.32, 11.26], [6.92, 1.95, 6.13], [7.7, 2.67, 8.27], [12.65, 13.8, 0.73], [2.27, 10.26, 9.74], [13.4, 8.0, 10.69], [3.32, 0.85, 0.95], [8.83, 6.41, 3.49], [5.1, 7.96, 9.69], [5.47, 6.53, 12.39], [0.83, 1.67, 7.32], [10.49, 2.79, 6.02], [4.15, 4.87, 1.95], [9.64, 2.56, 10.8], [2.23, 4.6, 5.52], [13.25, 2.35, 10.16], [13.18, 13.34, 6.06], [5.23, 9.78, 8.04], [7.58, 9.77, 7.9], [5.8, 1.84, 3.28], [5.03, 10.72, 4.5], [3.93, 9.44, 12.81], [7.33, 1.16, 1.63], [11.86, 5.33, 1.13], [12.98, 11.71, 10.28], [4.08, 12.63, 11.59], [10.36, 9.18, 4.85], [1.41, 11.94, 2.53], [2.16, 12.78, 0.51], [6.91, 3.2, 12.97], [13.05, 4.21, 4.4], [2.44, 1.63, 4.12], [12.86, 2.0, 12.47], [7.29, 12.05, 2.41], [9.83, 13.9, 4.22], [12.59, 2.42, 3.07], [10.88, 8.69, 13.9], [13.69, 7.38, 5.78], [2.84, 0.11, 10.27], [6.36, 11.86, 0.25]]}}, "density": {"method": "The volume that VASP's r²SCAN+rVV10 gave after the learned potential's quench.", "known_error": "It was about 4% under the measured density in 32 chalcogenide glasses and films.", "g_per_cm3": 3.91}, "thermal_conductivity": {"method": "Calculated by the harmonic theory of Allen and Feldman, in r²SCAN+rVV10 without spin, by our plane-wave PAW DFT code. That relaxed the cell's atoms again at its volume, to 0.003 eV/Å, and found its force constants by perturbation theory, at 300 eV and Γ. They were interpolated to 4×4×4 wavevectors, with the long-ranged forces of the Born charges. A mode's diffusivity sums its couplings to the others by the heat flux, and we gave that sum's delta function a Gaussian's standard deviation of 0.45 meV, which is four spacings of the lower half of the modes. The modes have Bose–Einstein statistics, and the structure is frozen at every temperature. Anharmonicity, the long free paths of sound waves, any electrons' heat and a film's interfaces are left out.", "known_error": "It usually reads low, and it failed its check on changes. For about 35 chalcogenide glasses and films at room temperature, it gave a median of about 0.75 of the measured value, and 0.6 to 1.15 for eight in ten. Most bulk selenides read about 0.7, as did Ge₂Sb₂Te₅, the best-measured film, while one laboratory's films and two Te-rich glasses mostly read high. It followed the changes among bulk Ge–Ga–Se glasses, but among like tellurides it did worse than assuming none. Other temperatures are unchecked, and many such glasses soften or crystallise below 600 K.", "at_300_k_w_per_m_k": 0.157, "along_x_y_and_z_at_300_k_w_per_m_k": [0.182, 0.14, 0.15], "by_temperature_w_per_m_k": {"100 K": 0.143, "150 K": 0.151, "200 K": 0.154, "250 K": 0.156, "300 K": 0.157, "400 K": 0.159, "500 K": 0.159, "600 K": 0.159}}, "dielectric_response": {"method": "Perturbation theory in r²SCAN+rVV10 by our DFT code, on one shifted k-point, with the ions' part from the harmonic modes at Γ. One soft mode can dominate that part in a cell.", "known_error": "These weren't checked against measurements, and defect levels in a quenched cell's gap can inflate them. In 99 chalcogenide cells the electronic constant was a median 6% above that of a method in VASP, and the static one 9%.", "electronic_dielectric_constant": 7.42, "static_dielectric_constant": 11.1, "mean_born_charges_e": {"As": 1.9, "S": -1.32, "Se": -0.72}}, "run_times": ["r²SCAN+rVV10 relaxation, perturbation theory with a field and Allen–Feldman sums in our DFT code (97 atoms): 817 s on 16 vCPUs (AMD EPYC)."]}